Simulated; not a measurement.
{"formula": "HfNiGe", "space_group": "F-43m", "property": "band gap", "method": {"name": "HSE06, without phonons or spin–orbit coupling, but for the values that name the coupling", "program": "dft", "known_error": "In our tests on eight compounds of Cr, Fe, Co or Ni without moments, HSE06's gap was always wider than the measured one, by 0.5 to 2.3 eV, about as much as it lay above plain r²SCAN's."}, "notes": ["The change that spin–orbit coupling makes to the gap is from HSE06 made self-consistent with it."], "structure": {"cell": {"a": 5.818}, "sites": [["Hf", "4a", 0, 0, 0], ["Ni", "4c", 0.25, 0.25, 0.25], ["Ge", "4b", 0.5, 0.5, 0.5]], "relaxed_in": "r²SCAN", "starting_structure": "a calculated one from the Open Quantum Materials Database"}, "values": {"band_gap_eV": 0.71, "gap_type": "indirect", "valence_top_at": "Γ", "conduction_bottom_at": "X", "least_direct_gap_eV": 1.7, "least_direct_gap_at": "X", "band_gap_with_spin_orbit_eV": 0.65, "least_direct_gap_with_spin_orbit_eV": 1.49}, "ground_state": {"method": "r²SCAN", "program": "dft", "energy_above_hull_meV_per_atom": 0, "band_gap_eV": 0.71, "band_gap_with_spin_orbit_eV": 0.65, "magnetic_order": "none"}, "run_times": {"this_property": ["HSE06 single point with band energies (3 atoms, 7×7×7 k-mesh, bands at 2 k-points): 15 s on 16 vCPUs (AMD EPYC).", "HSE06 single point (3 atoms, 4×4×4 k-mesh): 8 s on 16 vCPUs (AMD EPYC).", "HSE06+SOC single point (3 atoms, 4×4×4 k-mesh): 18 s on 16 vCPUs (AMD EPYC).", "Together these used 11 vCPU-minutes."]}}